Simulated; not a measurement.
{"formula": "CaCuBN", "space_group": "P4/nmm", "property": "optical response and colour of a metal", "method": {"name": "r²SCAN", "program": "dft", "known_error": "In our tests on 21 metals, its reflectance near 633 nm missed the measured one by 4 percentage points in the median, but by 19 to 28 in copper, TiN and AuAl₂, and in an earlier test by 38 in VN."}, "notes": ["The spectrum is that of independent particles, without local fields or spin–orbit coupling. The free electrons' damping isn't calculated, but taken as 0.1 eV. The transitions between bands are smeared by 0.1 eV, and their lifetimes, which would smooth peaks and dips, are left out.", "A reflectance is a flat surface's at normal incidence, and the colour is that of its mirror reflection in daylight. They and ε are means over polarisations. The film is free-standing and has that mean ε, and the sunlight is AM1.5G. The sphere is far smaller than the wavelength, and a value for a range is a mean over photon energy. The dip is the lowest clear local minimum from 390 to 750 nm, and its place is only rough.", "r²SCAN puts the filled d bands of Cu too high, so any transitions from them begin too low, in a true metal by some tenths of an eV.", "The lowest plasmon is taken as the first energy at which ε₁ rises through zero with an ε₂ under 2, or under 5 if that zero is sharp. The strongest peak of energy loss can lie far higher. Over 8 eV ε₁ often grazes zero, so the plasmon can be many eV wide, and another zero could have counted. Its energy hasn't been tested against measurement."], "values": {"unscreened_plasma_energy_of_free_electrons_eV": 4.2, "least_unscreened_plasma_energy_over_polarisations_eV": 2.08, "polarisation_of_plasmon_and_onset": "across c", "lowest_plasmon_eV": 12.92, "interband_onset_eV": null, "reflectance_percent": {"450 nm": 20, "550 nm": 40, "633 nm": 45, "650 nm": 47}, "permittivity_at_633_nm": {"ε1": -1.2, "ε2": 3.5}, "dip_in_reflectance": {"wavelength_nm": 450, "reflectance_percent": 20}, "interband_ε2": {"0.5 eV": 28, "0.75 eV": 25, "1 eV": 23, "1.25 eV": 7.8, "1.5 eV": 4.0, "2 eV": 3.2, "3 eV": 4.9, "5 eV": 3.7}, "plasmonic_quality_−ε1/ε2_at_633_nm": 0.33, "colour_CIELAB": {"L*": 68, "a*": 4, "b*": 26, "C*": 26}, "sunlight_absorbed_by_an_opaque_piece_percent": 46, "daylight_through_a_10_nm_film_percent": 73, "width_of_hyperbolic_range_eV": 0.31, "absorption_of_a_small_sphere_in_water_um2_per_um3": {"400 to 700 nm": 32, "700 to 1350 nm": 11}, "mean_interband_ε2_from_800_to_2500_nm": 17}, "structure": {"origin_choice": 2, "cell": {"a": 3.514, "c": 7.902}, "sites": [["Ca", "2c", 0.25, 0.25, 0.3464], ["Cu", "2a", 0.75, 0.25, 0], ["B", "2c", 0.25, 0.25, 0.8247], ["N", "2c", 0.25, 0.25, 0.6524]], "relaxed_in": "r²SCAN", "starting_structure": "a calculated one from the Alexandria database"}, "ground_state": {"method": "r²SCAN", "program": "dft", "energy_above_hull_meV_per_atom": 79, "magnetic_order": "none"}, "notes_on_the_results": {"notes": ["The free electrons' plasma energy is 4.20 eV (4.9 across c and 2.1 along c). The plasmon is given for light polarised across c, where the crystal conducts best. That polarisation's ε₁ first rises through zero at 2.49 eV, but with an ε₂ of 2.2 that is too damped to count as a plasmon. With such a loss a zero counts only if its width is under a fifth of its energy, and this one's width is 0.68 eV. The lowest zero that is sharp, or has little loss, is the plasmon at 12.92 eV. By axis, the lowest plasmons are: none under 8 eV (a zero at 2.49 eV is too damped) across c and 7.37 eV (a zero at 0.30 eV is too damped) along c.", "Up to 8 eV, the mean ε₂ of the transitions between bands has local peaks of 27 at 0.5 eV, 7.6 at 3.4 eV and 4.2 at 7.1 eV. For light polarised across c, the ε₂ of the transitions between bands is already over 1 at 0.3 eV, the lowest energy that is looked at, so no onset is given. A clear window, in which it stays under 1 just above the plasmon, is looked for only where the plasmon lies under 5 eV.", "At 633 nm, by axis, ε is −3.9 + 3.5i across c and 4.4 + 3.4i along c. Depending on the polarisation, it reflects 58% across c and 19% along c, a contrast of 40 points by the unrounded values.", "Between 0.5 and 5 eV, a small sphere of it in water absorbs with its most prominent peak at 2.19 eV, where its cross-section for each volume is 56 μm² per μm³ and ε is −2.6 + 2.6i for the polarisation that absorbs most. The sphere's plasmon needs ε₁ near −3.5 and a small ε₂.", "From 1.88 eV to 2.19 eV the crystal is hyperbolic: ε₁ is negative for one polarisation and positive for another, and in both larger in size than ε₂. The loss matters least at 1.92 eV, where ε is −4.2 + 3.5i across c and 4.0 + 3.4i along c. Its lower end is set by the positive ε₁, and just beyond it ε is 3.4 + 3.5i along c. Its upper end is set by the negative ε₁, and just beyond it ε is −2.5 + 2.5i across c."]}, "run_times": {"this_property": ["r²SCAN single point with independent-particle optics (8 atoms, 576 k-points, 80 bands, k·p interpolation between the k-points): 2.0 min on 4 vCPUs (Intel Xeon)."]}}